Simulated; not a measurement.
{"formula": "ScTi2GaC", "space_group": "P4/mmm", "property": "electric field gradients and quadrupole couplings", "method": {"name": "r²SCAN", "program": "dft", "known_error": "In our tests on 74 crystals, 83 quadrupole couplings of various elements lay typically 10% from the measured ones, and within 25% four times in five, though small ones can be far off."}, "notes": ["The gradients are for atoms at rest. Vzz is the tensor's principal value of largest size. A coupling is the size of eQVzz/h, for the isotope's tabulated quadrupole moment Q (Stone, IAEA, INDC(NDS)-0833, 2021)."], "caution": "Some of these results are doubtful; see the notes after them.", "values": {"sites": {"Sc": {"Vzz_1e21_V_per_m2": -9.22, "asymmetry": 0.0, "isotope": "45Sc", "quadrupole_coupling_size_MHz": 49.0, "highest_NQR_line_MHz": 10.5}, "Ti": {"Vzz_1e21_V_per_m2": -14.1, "asymmetry": 0.17, "isotope": "49Ti", "quadrupole_coupling_size_MHz": 84.4, "highest_NQR_line_MHz": 18.0}, "Ga": {"Vzz_1e21_V_per_m2": 1.45, "asymmetry": 0.0, "Vzz_axis": "along c", "isotope": "69Ga", "quadrupole_coupling_size_MHz": 6.01, "highest_NQR_line_MHz": 3.01}, "C": {"Vzz_1e21_V_per_m2": 0.64, "asymmetry": 0.0}}}, "structure": {"cell": {"a": 4.181, "c": 4.386}, "sites": [["Sc", "1a", 0, 0, 0], ["Ti", "2e", 0, 0.5, 0.5], ["Ga", "1c", 0.5, 0.5, 0], ["C", "1b", 0, 0, 0.5]], "relaxed_in": "r²SCAN", "starting_structure": "a calculated one from the Alexandria database"}, "ground_state": {"method": "r²SCAN", "program": "dft", "energy_above_hull_meV_per_atom": 72, "magnetic_order": "none"}, "notes_on_the_results": {"notes": ["By Löwdin's projections, Ga's p orbital along the axis of Vzz holds 0.95 electrons, and the two across it 0.96 each on average. These counts move charge from anions to cations, so they compare only between sites with like neighbours, and to about 0.03 electron. In our tests an imbalance of under 0.2 electron followed the gradient poorly.", "At Sc, Ti and C, a coarser mesh of k-points may change the gradient by up to a quarter, or by 0.04 × 10²¹ V/m² where it is small."]}, "run_times": {"this_property": ["r²SCAN single point with electric field gradients, 2 runs (5 atoms): 16 s (2,420 k-points) and 22 s (5,096 k-points) on 4 vCPUs (AMD EPYC).", "r²SCAN single point (5 atoms, 1,134 k-points): 12 s on 4 vCPUs (AMD EPYC).", "Together these used 3.3 vCPU-minutes."]}}